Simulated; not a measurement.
{"defect": "a vacancy of O", "place": "1.9 Å into the amorphous Al₂O₃ from interface 1, amorphous ZrO₂ under amorphous Al₂O₃", "stack": "amorphous ZrO₂ on amorphous Al₂O₃", "series": ["the O vacancy in a stack of amorphous ZrO₂ on amorphous Al₂O₃, by its depth at interface 1, amorphous ZrO₂ under amorphous Al₂O₃"], "model": "The clean cell has 250 atoms and is 11.0 × 11.0 Å in the plane. It repeats 12 Å of amorphous ZrO₂ and 11 Å of amorphous Al₂O₃, with no vacuum. The periodic stack has 12 Å of amorphous ZrO₂ and 11 Å of amorphous Al₂O₃, with two abrupt interfaces and no hydrogen. Both glasses were melted and quenched together, with walls to keep their cations from mixing, on the learned potential NEP89, and then annealed on the learned potential PET-MAD, while a restraint kept the layers from polarising along the normal. This one was chosen from 8 that r²SCAN relaxed, by their energies, gaps, built-in fields and odd coordinations. It was made with Hf, of which Zr then replaced all. r²SCAN aged it by keeping whichever of 294 local disturbances lowered it, and relaxed its atoms and its period at a fixed area. The glass rearranged a little on that replacement, with atoms moving by up to 1.3 Å. It is one model of many possible local structures.", "method": "Plane-wave PAW DFT in our DFT code, with waves that fade out about a cutoff of 510 eV and end at 561, the one k-point (¼, ¼, ¼) and 0.01 eV of Gaussian smearing. The meta-GGA r²SCAN and the screened hybrid HSE06 each relaxed all the atoms, at a fixed lattice. The learned potential PET-MAD, which knows no charge, relaxed 42 starts near this site and proposed 10 forms. Rough neutral single points, and then the relaxed states' orbitals, suggested which charges could be stable with the Fermi level between about -0.2 and 5.5 eV on HSE06's scale below. No charge past ±4 was tried, nor past ±2 in a cell that differs from the clean one only by an O atom or an added H. r²SCAN relaxed the likeliest forms, and some that were built by rule, with the charge +2, +1 or 0. In each charge that it held, it also relaxed any new form among the lowest two that another learned potential found from those forms and 32 or more distortions. That search had two rounds, whose starts and forms are counted together, repeats included. The second had more and other distortions, and handed up to twice as many forms to r²SCAN. HSE06 relaxed the lowest of them and further starts, with the charge +2, +1 or 0. Each charge's lowest state was then solved again, in every functional, with a free spin and a search for lower electronic states. A charge counts only if it stays at the defect. Its periodic images are removed by this study's own solution of Komsa and Pasquarello's model, with a Gaussian charge and a fitted dipole between layers of calculated permittivity, lined up at the far atoms. As a check, HSE06 relaxed each state again in a cell of twice the area, without that search. A layer's band edges are calculated apart, in the same functional on a k-mesh, and lined up by the potential at its inner atoms. They are the bulk material's, and lack a thin layer's confinement, though a monolayer's are those of the lone sheet. A crystal's have r²SCAN's shift from spin–orbit coupling, which nothing else has, and a glass's lie in the tails of its bands. No energy has vibrations or temperature.", "known_errors": "Against 10 measured levels of dangling bonds at Si and SiC under SiO₂, HSE06 was 0.58 eV off on average (28% of the gap). That failed our check, as it did no better between like cases than predicting no change. On Si its +1/0 levels were on average 0.31 eV too low (28%), and its 0/−1 levels 0.13 eV too high (12%). On SiC those of a C adatom over a second-layer C, which may not be the measured centre, were 2.01 eV too high (62%). Against 46 measured levels of main-group defects in bulk crystals, placed in the middle of such stacks' channels, HSE06 gave a value for 43, and was 0.13 eV off on average (7% of the gap). That missed our marks, but beat predicting no change between like cases. Against 24 measured levels of transition metals placed likewise, HSE06 was 0.18 eV off on average (13% of the gap). That passed our check. Against 9 measured levels in insulators, which are less surely assigned, HSE06 gave a value for 7, and was 0.54 eV off on average (8% of the insulator's calculated gap), mostly too low. That missed our marks, but beat predicting no change between like cases. Against 36 measured valence offsets at insulators, HSE06 was 0.73 eV off on average (36% of their size), mostly too low. That missed our marks, but beat predicting no change between like cases. HSE06's isotropic hyperfine couplings were a median of 22% from 9 measured ones. That missed our marks, but beat predicting no change between like cases. A 4×4 k-mesh moved r²SCAN's formation energies of seven defects by up to 0.03 eV (about 1%) in a stack on Si that is 12 Å wide, and a Si vacancy's by 0.18 eV (about 5%) in one of 11 Å. The search for forms had one round unless the method says two, and it can miss a lower one, above all in a glass. After one round, a harder search put some charge over 0.1 eV lower in r²SCAN in 18 of 70 random defects, by 0.55 eV on average (19% of those formation energies) and up to 1.3. After two, a third round did so in 8 of 50 others, by 0.47 eV on average (23% of those formation energies) and up to 1.0. A state with fewer than two unpaired electrons had our DFT code's light search for lower electronic states, and its standard one lowered none of 180 such states. In 139 defects, VASP's r²SCAN levels on the same structures differed by 0.02 eV on average (0.8% of the first layer's HSE06 gap).", "notes": ["In HSE06 these atoms have left their sites in the clean stack, by up to 1.6 Å: in charge +1 and 0, Al131. The energies and levels of such a charge include that rearrangement.", "In charge +2 and 0 the atoms ended in different forms in HSE06 and r²SCAN, so part of their difference is one of structure.", "In HSE06's charge +2 and 0 the atoms that have moved or rebonded reach nearly or right across the cell, so that form may need its own periodic images. ", "No vacancy was annealed. An ionic glass can close up around an ionised one, so charge +2 may reach lower forms, which would raise its levels. In two bulk cells of amorphous IGZO, anneals gained 0.5 to 0.9 eV, though much of that may have been the glass's own ageing.", "A level within about 1 eV of an edge of amorphous Al₂O₃ may be that of a carrier which the glass traps by itself, beside the defect.", "At a level outside the gap of amorphous ZrO₂, one of the two charges would in time give its carrier to those bands. It stays at the defect here, since this thin cell's gap is wider or its own atoms hold it."], "conventions": "Edges, levels and orbitals count from each functional's own valence edge of amorphous ZrO₂, where that layer comes nearest to the defect. A formation energy has the Fermi level there, and exchanges atoms with O₂ molecules. Atoms keep their numbers in the clean stack. The near atoms' places count from the defect's centre, with z across the layers. Each is at its periodic image nearest that, so a bond may cross the cell's edge. An IAO charge is an atom's charge in our DFT code's intrinsic atomic orbitals. A distortion includes any shift of whole layers against each other, which so small a cell can exaggerate.", "the_site_in_the_clean_stack_in_HSE06": {"atoms": [{"atom": "O228", "bonds_angstrom": ["Al 1.754", "Al 1.776", "Al 1.789"], "bond_angles_degrees": [96.2, 130.7, 132.9], "iao_charge": -0.91}], "distances_between_its_neighbours_angstrom": [2.65, 3.22, 3.24]}, "band_edges_eV": {"HSE06": {"amorphous ZrO₂": {"valence": 0.0, "conduction": 5.06}, "amorphous Al₂O₃": {"valence": 0.02, "conduction": 5.45}}, "HISS": {"amorphous ZrO₂": {"valence": 0.0, "conduction": 5.85}, "amorphous Al₂O₃": {"valence": -0.06, "conduction": 6.45}}, "TASK": {"amorphous ZrO₂": {"valence": 0.0, "conduction": 4.67}, "amorphous Al₂O₃": {"valence": 0.09, "conduction": 6.21}}, "r²SCAN": {"amorphous ZrO₂": {"valence": 0.0, "conduction": 3.99}, "amorphous Al₂O₃": {"valence": 0.11, "conduction": 4.48}}}, "lowest held charges as the Fermi level rises through the gap of amorphous ZrO₂": {"HSE06": ["+2", "0"], "HISS": ["+2", "0"], "TASK": ["+2", "0"], "r²SCAN": ["+2", "0"]}, "charge_transition_levels": [{"charges": "+2/+1", "eV": {"HSE06": 6.02, "HISS": 6.9, "TASK": 4.74, "r²SCAN": 5.01}, "against amorphous ZrO₂": {"over the conduction edge": ["HSE06", "HISS", "TASK", "r²SCAN"]}, "in_HSE06": {"both_charges_can_be_the_lowest": false, "mass_weighted_distortion_angstrom_root_u": 22.4, "note": "The two charges differ in their bonds, so the distortion and any relaxation energy include that rebonding, which may have a barrier.", "from the edges of amorphous ZrO₂, eV": {"over_valence": 6.02, "under_conduction": -0.95}, "from the edges of amorphous Al₂O₃, eV": {"over_valence": 6.0, "under_conduction": -0.56}, "at the fixed atoms of charge +1": {"vertical_level_eV": 0.89, "relaxation_energy_eV": 5.12}}}, {"charges": "+2/0", "eV": {"HSE06": 4.5, "HISS": 5.25, "TASK": 4.03, "r²SCAN": 3.73}, "against amorphous ZrO₂": {"in the gap": ["HSE06", "HISS", "TASK", "r²SCAN"]}, "in_HSE06": {"both_charges_can_be_the_lowest": true, "mass_weighted_distortion_angstrom_root_u": 22.4, "note": "The two charges differ in their bonds, so the distortion and any relaxation energy include that rebonding, which may have a barrier.", "from the edges of amorphous ZrO₂, eV": {"over_valence": 4.5, "under_conduction": 0.57}, "from the edges of amorphous Al₂O₃, eV": {"over_valence": 4.48, "under_conduction": 0.96}}}, {"charges": "+1/0", "eV": {"HSE06": 2.98, "HISS": 3.6, "TASK": 3.31, "r²SCAN": 2.46}, "against amorphous ZrO₂": {"in the gap": ["HSE06", "HISS", "TASK", "r²SCAN"]}, "in_HSE06": {"both_charges_can_be_the_lowest": false, "mass_weighted_distortion_angstrom_root_u": 10.0, "note": "The two charges differ in their bonds, so the distortion and any relaxation energy include that rebonding, which may have a barrier.", "from the edges of amorphous ZrO₂, eV": {"over_valence": 2.98, "under_conduction": 2.09}, "from the edges of amorphous Al₂O₃, eV": {"over_valence": 2.96, "under_conduction": 2.48}, "at the fixed atoms of charge +1": {"vertical_level_eV": 4.67, "relaxation_energy_eV": 1.69}, "at the fixed atoms of charge 0": {"vertical_level_eV": 1.51, "relaxation_energy_eV": 1.47}}}], "U = E(q+1) + E(q−1) − 2E(q), in eV, by q": {"+1": {"HSE06": -3.04, "HISS": -3.3, "TASK": -1.44, "r²SCAN": -2.56}}, "charge_states": [{"charge": "+2", "formation_energy_eV": {"HSE06": -2.79, "HISS": -3.72, "r²SCAN": -0.91}, "in_HSE06": {"net_spin_moment_mu_B": 0, "atoms": [{"atom": "Al140", "bonds_angstrom": {"O63": 1.734, "O116": 1.774, "O223": 1.853, "O78": 1.965, "O119": 2.058}, "iao_charge": 1.33, "iao_charge_in_the_clean_stack": 1.38}, {"atom": "Al131", "bonds_angstrom": {"O88": 1.768, "O82": 1.772, "O116": 1.834, "O247": 1.971, "O244": 1.976}, "iao_charge": 1.3, "iao_charge_in_the_clean_stack": 1.28}, {"atom": "Al124", "bonds_angstrom": {"O220": 1.768, "O88": 1.776, "O176": 1.831, "O232": 1.888, "O95": 2.05}, "iao_charge": 1.32, "iao_charge_in_the_clean_stack": 1.31}, {"atom": "Zr13", "bonds_angstrom": {"O118": 2.018, "O216": 2.038, "O83": 2.048, "O44": 2.168, "O66": 2.172, "O74": 2.176}, "iao_charge": 1.63, "iao_charge_in_the_clean_stack": 1.67}, {"atom": "O88", "bonds_angstrom": {"Al131": 1.768, "Al124": 1.776, "Al134": 1.829}, "bond_angles_degrees": [99.7, 101.6, 135.0], "iao_charge": -0.93, "iao_charge_in_the_clean_stack": -0.86}, {"atom": "Zr15", "bonds_angstrom": {"O221": 2.06, "O179": 2.064, "O226": 2.066, "O50": 2.074, "O44": 2.109, "O103": 2.118}, "iao_charge": 1.61, "iao_charge_in_the_clean_stack": 1.63}, {"atom": "O66", "bonds_angstrom": {"Al158": 1.74, "Zr13": 2.172, "Zr29": 2.172}, "bond_angles_degrees": [105.4, 120.0, 121.3], "iao_charge": -0.88, "iao_charge_in_the_clean_stack": -0.89}, {"atom": "Zr27", "bonds_angstrom": {"O215": 2.032, "O53": 2.036, "O103": 2.049, "O117": 2.209, "O110": 2.246, "O93": 2.458, "O44": 2.587}, "iao_charge": 1.67, "iao_charge_in_the_clean_stack": 1.65}], "distances_across_the_defect_angstrom": {"Al131–Al124": 3.27, "Al140–Al131": 3.48, "Al140–Al124": 4.6}, "new_bonds_angstrom": {"Zr2–O100": 2.35, "Zr9–O237": 2.24, "Zr22–O94": 2.32, "Zr40–O111": 2.28, "O55–Al160": 1.87, "O88–Al134": 1.83, "O95–Al124": 2.05, "O115–Al126": 2.03, "O116–Al131": 1.83, "O119–Al140": 2.06, "Al123–O245": 2.23, "Al131–O244": 1.98, "Al140–O223": 1.85, "Al152–O247": 2.0}, "broken_bonds_angstrom": {"Zr13–O88": 3.58, "Zr15–O66": 3.15, "Zr27–O192": 2.9, "Zr28–O184": 3.08, "Zr36–O237": 3.18, "Zr40–O50": 3.46, "Zr40–O226": 3.1, "O45–Al129": 2.47, "O96–Al152": 2.98, "O100–Al172": 2.65, "O116–Al123": 3.15, "Al134–O242": 2.95, "Al138–O183": 2.72, "Al160–O223": 2.87}, "largest_move_of_a_host_atom_angstrom": {"within 5 Å": 1.2, "beyond": 0.9}, "included_correction_for_periodic_images_eV": 0.17, "near_atoms_angstrom": {"Al131": [-0.69, -0.1, -1.13], "O88": [1.04, 0.24, -0.97], "O116": [-1.6, 0.36, 0.4], "O244": [-0.45, -2.02, -0.73], "Al124": [2.27, -0.07, 0.27], "O247": [-0.77, 1.85, -1.43], "Al134": [1.06, 2.06, -0.99], "Al152": [-1.42, 2.2, 0.43], "O191": [0.37, 2.54, 0.67], "O220": [1.96, -1.79, 0.52], "O176": [1.85, 0.6, 1.92], "Al140": [-1.95, 0.08, 2.11], "O82": [-0.92, -0.66, -2.8], "Al168": [-1.22, -2.86, 0.62], "O78": [-1.74, -1.87, 1.99], "O232": [2.81, 1.66, -0.28], "O63": [-0.62, 0.21, 3.22], "O119": [-2.01, 2.13, 2.21], "O221": [-3.41, 1.01, -1.86], "O95": [4.01, -0.62, 1.2], "O74": [3.57, -1.58, -1.85], "O223": [-3.32, 0.21, 3.35], "Al158": [4.21, 1.74, -1.29], "O117": [-2.85, -3.0, -2.6], "Zr13": [3.24, -0.48, -3.7], "O118": [1.98, 0.9, -4.47], "O226": [-2.28, 1.4, -4.27], "O66": [3.87, 1.47, -2.97], "O83": [2.35, -2.3, -3.94], "O103": [-3.22, -1.02, -4.42], "Zr15": [-4.17, 0.75, -3.76], "Zr29": [2.67, 2.91, -4.08], "O50": [-4.26, 2.81, -3.49], "O44": [5.38, -0.76, -3.52], "O110": [-5.38, -3.07, -2.4], "Zr27": [-4.23, -2.8, -4.31], "O216": [3.57, -0.9, -5.67], "O53": [-2.65, -3.73, -5.2], "O179": [-4.75, 0.93, -5.73], "O93": [-4.52, -5.24, -4.29], "O215": [-5.01, -2.29, -6.12]}}, "higher_forms_without_the_electronic_search": {"r²SCAN": [{"eV_higher": 0.64, "net_spin_moment_mu_B": 0, "new_bonds_angstrom": {"Zr9–O237": 2.24, "O55–Al160": 1.83, "O74–Al155": 2.02, "O95–Al124": 1.96, "O115–Al126": 1.99, "O116–Al131": 1.87, "Al130–O178": 1.89, "Al131–O221": 1.96, "Al131–O244": 1.98, "Al138–O224": 2.22, "Al140–O223": 1.81}, "broken_bonds_angstrom": {"Zr13–O74": 3.35, "Zr36–O237": 3.05, "Zr39–O178": 3.37, "Zr40–O50": 3.11, "O88–Al131": 3.77, "O116–Al123": 2.87, "Al130–O243": 2.88, "Al132–O244": 3.19, "Al138–O183": 3.06, "Al160–O223": 2.91}}, {"eV_higher": 1.27, "net_spin_moment_mu_B": 0, "new_bonds_angstrom": {"Zr19–O215": 2.37, "Zr31–O99": 2.38, "Zr36–O52": 2.29, "O118–Al131": 1.82, "Al140–O205": 1.83}, "broken_bonds_angstrom": {"Zr7–O52": 3.61, "Zr16–O99": 2.99, "Zr20–O194": 2.83, "Zr36–O184": 3.27, "Al169–O205": 3.37}}, {"eV_higher": 1.54, "net_spin_moment_mu_B": 0, "new_bonds_angstrom": {"Zr40–O111": 2.56, "O115–Al126": 2.01, "O116–Al131": 1.71, "Al131–O221": 1.82, "Al140–O205": 1.93}, "broken_bonds_angstrom": {"Zr40–O50": 3.31, "O88–Al131": 3.29, "O96–Al146": 2.67, "O116–Al123": 3.26, "O116–Al152": 2.91}}]}}, {"charge": "+1", "formation_energy_eV": {"HSE06": 3.23, "HISS": 3.19, "r²SCAN": 4.11}, "in_HSE06": {"net_spin_moment_mu_B": 1, "atoms": [{"atom": "Al140", "bonds_angstrom": {"O116": 1.722, "O63": 1.751, "O78": 1.786, "Al124": 2.837}, "bond_angles_degrees": [97.5, 100.5, 104.2, 106.6, 118.9, 126.8], "iao_charge": 1.16, "iao_charge_in_the_clean_stack": 1.38}, {"atom": "Al131", "bonds_angstrom": {"O82": 1.744, "O116": 1.766, "O247": 1.768, "O221": 1.802}, "bond_angles_degrees": [97.1, 98.0, 99.6, 105.0, 105.5, 143.6], "iao_charge": 1.27, "iao_charge_in_the_clean_stack": 1.28}, {"atom": "Al124", "bonds_angstrom": {"O220": 1.722, "O88": 1.751, "O176": 1.835, "Al140": 2.837}, "bond_angles_degrees": [76.5, 95.8, 103.6, 116.9, 120.6, 132.2], "iao_charge": 1.14, "iao_charge_in_the_clean_stack": 1.31}, {"atom": "Zr40", "bonds_angstrom": {"O90": 1.981, "O104": 2.048, "O47": 2.162, "O89": 2.181, "O179": 2.224, "O226": 2.425, "O111": 2.581}, "iao_charge": 1.64, "iao_charge_in_the_clean_stack": 1.64}, {"atom": "O50", "bonds_angstrom": {"Zr15": 2.054, "Zr17": 2.059, "Zr2": 2.151}, "bond_angles_degrees": [97.9, 103.3, 149.0], "iao_charge": -0.77, "iao_charge_in_the_clean_stack": -0.82}, {"atom": "O88", "bonds_angstrom": {"Al124": 1.751, "Zr13": 2.024}, "bond_angles_degrees": [139.2], "iao_charge": -0.82, "iao_charge_in_the_clean_stack": -0.86}, {"atom": "O96", "bonds_angstrom": {"Al162": 1.78, "Al172": 1.842, "Al152": 1.957}, "bond_angles_degrees": [100.7, 101.4, 133.0], "iao_charge": -0.89, "iao_charge_in_the_clean_stack": -0.87}, {"atom": "Al146", "bonds_angstrom": {"O185": 1.783, "O115": 1.784, "O211": 1.793, "O218": 1.799}, "bond_angles_degrees": [84.3, 92.9, 102.8, 112.5, 114.1, 149.2], "iao_charge": 1.36, "iao_charge_in_the_clean_stack": 1.33}], "distances_across_the_defect_angstrom": {"Al140–Al124": 2.84, "Al140–Al131": 3.08, "Al131–Al124": 3.71}, "new_bonds_angstrom": {"Zr40–O111": 2.58, "O115–Al126": 2.05, "O116–Al131": 1.77, "O119–Al149": 2.1, "Al123–O245": 2.08, "Al124–Al140": 2.84, "Al128–O195": 2.05, "Al131–O221": 1.8, "Al133–O232": 1.99}, "broken_bonds_angstrom": {"Zr40–O50": 3.3, "O88–Al131": 3.41, "O96–Al146": 2.47, "O116–Al123": 2.96, "Al124–O232": 2.88}, "largest_move_of_a_host_atom_angstrom": {"within 5 Å": 1.64, "beyond": 0.47}, "hirshfeld_spins": {"Al140": 0.3, "Al124": 0.28, "O116": 0.08, "O176": 0.07}, "hyperfine_couplings_MHz": [{"atom": "Al140", "isotope": "Al-27", "isotropic": 422.4, "principal_values": [394.5, 395.0, 477.7]}, {"atom": "Al124", "isotope": "Al-27", "isotropic": 289.1, "principal_values": [265.4, 266.2, 335.6]}, {"atom": "O176", "isotope": "O-17", "isotropic": -61.5, "principal_values": [-80.7, -52.0, -51.7]}, {"atom": "O116", "isotope": "O-17", "isotropic": -50.3, "principal_values": [-77.2, -37.2, -36.5]}], "localised_orbitals": [{"eV": 1.61, "spin": "up", "filling": 1.0, "share_on_the_near_atoms": 0.92, "largest_shares": {"Al140": 0.29, "Al124": 0.25, "O116": 0.1, "O176": 0.08}}, {"eV": 4.33, "spin": "down", "filling": 0.0, "share_on_the_near_atoms": 0.87, "largest_shares": {"Al140": 0.25, "Al124": 0.23, "O116": 0.09, "O176": 0.06}}], "included_correction_for_periodic_images_eV": 0.08, "near_atoms_angstrom": {"Al124": [1.57, -0.4, 0.18], "Al140": [-0.97, -0.4, 1.44], "O116": [-1.77, 0.65, 0.33], "Al131": [-1.64, 0.53, -1.42], "O88": [1.74, 0.09, -1.49], "O176": [1.87, 0.49, 1.76], "O191": [0.11, 2.62, 0.73], "O244": [-0.16, -2.56, -0.94], "O247": [-0.78, 2.03, -1.77], "O220": [1.95, -2.03, 0.56], "Al134": [0.85, 2.65, -1.09], "O82": [-1.21, -0.55, -2.73], "O78": [-1.32, -2.12, 1.72], "O63": [-0.71, 0.14, 3.09], "Al152": [-1.73, 2.7, 0.9], "O232": [2.46, 2.31, -0.22], "Al168": [-1.01, -3.31, 0.43], "O221": [-3.31, 1.1, -1.81], "Zr13": [2.85, -0.37, -3.12], "Zr2": [-2.26, 2.87, -2.99], "Al162": [0.22, 4.81, 0.73], "O96": [-1.5, 4.63, 1.12], "O226": [-2.58, 1.54, -4.61], "O115": [-1.23, -4.14, 3.73], "Zr15": [-4.51, 0.75, -3.7], "O211": [-1.09, 4.46, 3.85], "Al172": [-3.04, 5.26, 0.32], "O50": [-4.37, 2.77, -3.4], "O218": [-3.48, -4.96, 1.91], "Al146": [-2.36, -5.43, 3.23], "Zr17": [-5.11, 4.48, -2.52], "O179": [-5.08, 0.97, -5.58], "O185": [-3.68, 5.33, 4.4], "O104": [-2.87, 4.17, -6.08], "Zr40": [-3.69, 2.36, -6.61], "O90": [-2.43, 1.25, -7.66], "O47": [5.48, 3.5, -6.68], "O89": [-5.0, 1.29, -7.98], "O111": [-3.19, 3.68, -8.78]}}, "change of HSE06's formation energy in a cell of twice the area, eV": 0.14, "higher_forms_without_the_electronic_search": {"r²SCAN": [{"eV_higher": 0.34, "net_spin_moment_mu_B": 1, "new_bonds_angstrom": {"Zr9–O237": 2.28}, "broken_bonds_angstrom": {"Zr36–O237": 3.11, "O86–Al161": 2.65}}, {"eV_higher": 0.41, "net_spin_moment_mu_B": 1}]}}, {"charge": "0", "formation_energy_eV": {"HSE06": 6.21, "HISS": 6.79, "r²SCAN": 6.56}, "in_HSE06": {"net_spin_moment_mu_B": 0, "atoms": [{"atom": "Al140", "bonds_angstrom": {"O116": 1.755, "O63": 1.801, "O78": 1.852, "Al124": 2.501}, "bond_angles_degrees": [96.8, 104.8, 105.6, 108.3, 112.6, 127.6], "iao_charge": 0.93, "iao_charge_in_the_clean_stack": 1.38}, {"atom": "Al131", "bonds_angstrom": {"O82": 1.758, "O247": 1.767, "O116": 1.799, "O221": 1.834}, "bond_angles_degrees": [90.8, 98.4, 98.5, 102.7, 104.0, 151.7], "iao_charge": 1.24, "iao_charge_in_the_clean_stack": 1.28}, {"atom": "Al124", "bonds_angstrom": {"O220": 1.743, "O88": 1.796, "O176": 1.904, "Al140": 2.501}, "bond_angles_degrees": [86.4, 102.7, 109.4, 109.9, 122.7, 122.7], "iao_charge": 0.92, "iao_charge_in_the_clean_stack": 1.31}, {"atom": "Zr4", "bonds_angstrom": {"O77": 1.993, "O53": 2.088, "O41": 2.092, "O250": 2.115, "O54": 2.134, "O246": 2.299}, "iao_charge": 1.61, "iao_charge_in_the_clean_stack": 1.61}, {"atom": "O114", "bonds_angstrom": {"Zr21": 2.113, "Zr1": 2.182, "Zr7": 2.284}, "bond_angles_degrees": [94.3, 97.0, 107.6], "iao_charge": -0.86, "iao_charge_in_the_clean_stack": -0.87}, {"atom": "Zr13", "bonds_angstrom": {"O88": 1.94, "O118": 2.062, "O83": 2.072, "O74": 2.108, "O66": 2.129}, "iao_charge": 1.67, "iao_charge_in_the_clean_stack": 1.67}, {"atom": "O44", "bonds_angstrom": {"Al156": 1.76, "Zr15": 2.023, "Zr27": 2.24}, "bond_angles_degrees": [106.7, 107.5, 116.6], "iao_charge": -0.84, "iao_charge_in_the_clean_stack": -0.84}, {"atom": "O216", "bonds_angstrom": {"Zr31": 2.062, "Zr19": 2.082, "Zr14": 2.255}, "bond_angles_degrees": [104.0, 116.5, 117.0], "iao_charge": -0.81, "iao_charge_in_the_clean_stack": -0.83}], "distances_across_the_defect_angstrom": {"Al140–Al124": 2.5, "Al140–Al131": 2.88, "Al131–Al124": 3.36}, "new_bonds_angstrom": {"Zr2–O100": 2.48, "Zr40–O111": 2.23, "O115–Al126": 2.01, "O116–Al131": 1.8, "O119–Al149": 2.07, "Al123–O245": 2.0, "Al124–Al140": 2.5, "Al128–O195": 2.06, "Al131–O221": 1.83, "Al133–O232": 2.02}, "broken_bonds_angstrom": {"Zr4–O114": 2.98, "Zr13–O44": 3.21, "Zr13–O216": 2.99, "Zr15–O66": 3.35, "Zr28–O184": 2.96, "Zr40–O50": 3.64, "Zr40–O226": 3.15, "O88–Al131": 3.11, "O96–Al146": 2.67, "O116–Al123": 2.81, "Al124–O232": 3.06}, "largest_move_of_a_host_atom_angstrom": {"within 5 Å": 1.58, "beyond": 0.57}, "localised_orbitals": [{"eV": 2.14, "spin": "both", "filling": 1.0, "share_on_the_near_atoms": 0.93, "largest_shares": {"Al140": 0.28, "Al124": 0.27, "O116": 0.1, "O176": 0.06}}], "included_correction_for_periodic_images_eV": 0.0, "near_atoms_angstrom": {"Al124": [1.26, -0.46, 0.3], "Al140": [-0.99, -0.41, 1.39], "O88": [1.53, 0.11, -1.38], "Al131": [-1.56, 0.45, -1.3], "O116": [-1.92, 0.73, 0.44], "O247": [-0.72, 1.97, -1.64], "O176": [1.89, 0.48, 1.82], "O191": [0.12, 2.63, 0.78], "O244": [-0.14, -2.67, -0.96], "O220": [1.98, -2.04, 0.5], "O82": [-1.09, -0.59, -2.63], "Al134": [0.9, 2.6, -1.05], "O78": [-1.41, -2.18, 1.76], "O63": [-0.78, 0.12, 3.1], "Al152": [-1.76, 2.62, 0.86], "O232": [2.49, 2.3, -0.19], "Al168": [-1.0, -3.31, 0.46], "O221": [-3.26, 0.97, -1.77], "Zr13": [2.54, -0.36, -2.98], "O74": [3.67, -1.63, -1.73], "O66": [3.72, 1.4, -2.8], "O118": [1.9, 0.87, -4.51], "O83": [2.33, -2.25, -3.8], "O41": [-0.35, -2.06, -4.6], "Zr15": [-4.16, 0.72, -3.79], "Al156": [5.36, -1.21, -1.67], "O44": [-5.33, -0.87, -3.37], "Zr27": [-4.31, -2.69, -4.21], "O53": [-2.54, -3.55, -5.04], "O216": [3.47, -0.89, -5.77], "Zr14": [1.95, 0.58, -6.57], "O77": [-1.57, -1.3, -6.73], "Zr19": [2.9, -2.89, -5.73], "Zr4": [-0.92, -3.14, -6.3], "O250": [1.1, -3.75, -6.2], "O54": [-0.82, -5.26, -6.13], "Zr31": [5.2, -0.43, -6.8], "O246": [-2.47, -4.12, -7.68], "Zr21": [1.73, -2.17, -9.09], "O114": [-0.04, -3.32, -9.13], "Zr1": [-1.43, -2.33, -10.5], "Zr7": [0.78, -4.84, -10.62]}}, "higher_forms_without_the_electronic_search": {"HSE06": [{"eV_higher": 0.12, "net_spin_moment_mu_B": 0, "new_bonds_angstrom": {"O88–Al158": 1.99, "O115–Al126": 2.1, "O116–Al131": 1.8, "O119–Al149": 2.06, "Al123–O245": 2.09, "Al124–Al140": 2.63, "Al128–O195": 2.09, "Al131–O221": 1.86, "Al133–O232": 1.93}, "broken_bonds_angstrom": {"Zr7–O114": 2.95, "Zr40–O50": 3.13, "O88–Al131": 3.93, "O116–Al123": 2.83, "Al124–O232": 2.87}}], "r²SCAN": [{"eV_higher": 0.04, "net_spin_moment_mu_B": 0}, {"eV_higher": 0.19, "net_spin_moment_mu_B": 0, "new_bonds_angstrom": {"Zr31–O99": 2.44, "Zr36–O52": 2.3, "O118–Al131": 1.84, "Al124–Al140": 2.56}, "broken_bonds_angstrom": {"Zr7–O52": 3.63, "Zr16–O99": 2.91, "Zr20–O194": 2.84, "Zr36–O184": 3.25, "Al124–O232": 2.77}}]}}], "to_add_to_HSE06's_formation_energies_eV": {"with O from amorphous Al₂O₃ that is in equilibrium with the element Al": -5.0}, "agreement_of_the_functionals": {"formation_energies_of_one_sign": "3 of 3"}, "run_times": ["r²SCAN relaxation in our DFT code, 19 runs (249 to 250 atoms): 46 to 1,491 s each on 16 vCPUs (AMD EPYC, Intel Xeon, Intel Xeon 6975P-C).", "search of the defect's forms with the learned potential PET-MAD, 2 runs (249 atoms): 374 to 415 s each on 16 vCPUs (AMD EPYC).", "r²SCAN single point with a search for lower states in our DFT code, 6 runs (249 to 250 atoms): 138 to 494 s each on 16 vCPUs (AMD EPYC, Intel Xeon).", "r²SCAN rough single points on the proposed forms in our DFT code, 3 runs (249 atoms): 58 to 266 s each on 16 vCPUs (Intel Xeon, Intel Xeon 6975P-C).", "relaxations with a learned potential, and not DFT, 6 runs (249 atoms): 6 to 17 s each on one shared H100.", "HSE06 relaxation in our DFT code, 4 runs (249 to 250 atoms): 357 to 856 s each on 16 vCPUs (AMD EPYC).", "HSE06 single point with a search for lower states in our DFT code, 4 runs (249 to 250 atoms): 613 to 1,236 s each on 32 vCPUs (AMD EPYC).", "HSE06 relaxation in our DFT code, 5 runs (249 to 500 atoms): 23 to 76 s each on one H100.", "HISS single point with a search for lower states in our DFT code, 3 runs (249 atoms): 54 to 79 s each on one H100.", "HISS single point with a search for lower states in our DFT code (250 atoms): 638 s on 32 vCPUs (AMD EPYC).", "TASK single point with a search for lower states in our DFT code, 4 runs (249 to 250 atoms): 159 to 447 s each on 16 vCPUs (AMD EPYC, AMD EPYC 9755).", "HSE06 single point with a search for lower states in our DFT code, 3 runs (249 atoms): 37 to 42 s each on one H100."]}